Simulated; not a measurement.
{"formula": "CuHg2AlTe4", "space_group": "Pmn2_1", "property": "point defect", "of": {"defect": "Te vacancy", "site": ["Te", "2a", 0, 0.1446, 0.6475]}, "method": {"name": "DD-RSH-CAM supercell at one k-point, with the atoms held where r²SCAN+rVV10 left them after a search in PBEsol, and corrected for its size", "program": "VASP 6.6.1, with our DFT code for the band gap and the permittivities, and pydefect 0.10.1 for the correction", "known_error": "Seven anion vacancies' levels were 0.2 eV from measured ones on average."}, "notes": ["Those differ slightly, which adds to the error of any difference between the runs, and can by itself fail a check.", "VASP then ran DD-RSH-CAM on four of the defect's structures and on the perfect cell, with the atoms held. Those are the states that were stable in r²SCAN or might become so, and the hybrid hasn't tested any other charge. The valence-band top is the perfect cell's highest level, moved by r²SCAN's step from its k-point to the true top, and the gap of 1.3 eV is DD-RSH-CAM's by our DFT code. These values leave out spin–orbit coupling, which narrows the ground state's gap by 0.19 eV. DD-RSH-CAM's share of exact exchange falls from 100% at short range to 9% at long range, which is the inverse of the crystal's electronic permittivity, and is half way between at 0.4 Å. In our tests DD-RSH-CAM gives Cu₂O its measured gap, but makes those of CuCl, CuBr and CuI 0.5 to 0.8 eV too wide.", "The remaining notes are on the crystal's structure and ground state.", "The ground state's two gaps alone don't show whether spin–orbit coupling has inverted the bands.", "r²SCAN+rVV10 puts Cu's and Ag's filled d levels too high, so such a compound's gap is typically 0.6 to 1.1 eV too narrow, and can close.", "With spin–orbit coupling a gap in r²SCAN+rVV10 is usually too narrow, unless the bands are inverted, so it needn't be nearer the real one than the gap without."], "caution": "Some of these results are doubtful; see the notes after them.", "values": {"host_band_gap_eV": 1.32}, "structure": {"cell": {"a": 8.758, "b": 7.67, "c": 7.291}, "sites": [["Cu", "2a", 0, 0.1577, 0], ["Hg", "4b", 0.2475, 0.3282, 0.4918], ["Al", "2a", 0, 0.8324, 0.4999], ["Te", "2a", 0, 0.1446, 0.6475], ["Te", "2a", 0, 0.8524, 0.1398], ["Te", "4b", 0.244, 0.3191, 0.1053]], "relaxed_in": "r²SCAN+rVV10", "starting_structure": "a calculated one from the Alexandria database"}, "ground_state": {"method": "r²SCAN+rVV10", "program": "our DFT code", "energy_above_hull_meV_per_atom": 7, "magnetic_order": "none"}, "notes_on_the_results": {"notes": ["Charges from +2 to −2 were calculated, in a supercell of 48 atoms whose images lie 10.6 Å apart. There, at one mean-value k-point, away from Γ, VASP relaxed 17 defect structures with PBEsol, and then, with r²SCAN+rVV10, the best at each charge that the defect held. A relaxation stops, often at its first step in the second functional, once it is predicted to gain under 4 meV more in the first or 8 meV in the second, and that gain is counted. One that runs out of steps may have up to 50 meV left. The size correction (after Kumagai and Oba) uses a static permittivity of 13.6 to 15.5 by axis, from our DFT code's perturbation theory with r²SCAN. That functional gives this crystal a direct gap of only 0.54 eV, so the permittivity is a rough one, from a coarse k-mesh that avoids the points of high symmetry. Of three sites it is on the one that is lowest at a charge of +2, by 0.08 and 0.13 eV in PBEsol. Its other charges were started only there, and on another site its levels may differ.", "As the Fermi level rises through the gap, the defect's charge seems to go from +2 to 0, then −2. (+2/0) isn't settled: at a charge of +1, not every starting structure settled in the search for a distortion that traps its electron. Whatever that state's energy, the charges +2 and 0 cross 0.30 eV above the valence-band top and 1.01 eV below the conduction-band bottom. The charge of 0 may not be stable at all, since the state at a charge of +1 may lie lower. (0/−2) isn't settled, and came out 0.94 eV above the valence-band top and 0.38 eV below the conduction-band bottom. It takes more than one electron at once (negative U), and there the charge −1 lies 0.25 eV higher.", "Counting from the valence-band top, the study from r²SCAN+rVV10's energies, in HSE06's gap of 1.0 eV, has (0/−2) at 0.67 eV. That puts (0/−2) 0.34 eV below HSE06's conduction-band bottom.", "At a charge of +2, its nearest Cu (at first 2.57 Å away) moves about 0.6 Å outwards, its nearest Al (at first 2.62 Å away) moves about 0.7 Å outwards, and its 2 nearest Hg (at first 2.82 Å away) move about 0.6 Å outwards. At a charge of 0, one Hg atom nearby moves 3.2 Å, into the empty site, and then has 1 Cu at 2.70 Å and 1 Al at 2.74 Å. At a charge of −2, one Hg atom nearby moves 3.4 Å, into the empty site, and then has 1 Hg at 2.73 Å, 1 Cu at 2.78 Å and 1 Te at 2.93 Å, while one other Hg atom moves 3.3 Å towards the site.", "Not every starting structure settled in the search for a distortion that traps an electron at a charge of +2, so a lower state at a charge of +1 may have been missed.", "At a charge of −2 it has in effect become Hg on Te's site beside a vacancy of Hg. No barrier to that change was calculated, so a plain vacancy may persist, with other levels. Only the nearest neighbours are listed, so longer bonds may be left out."]}, "run_times": {"this_property": ["Our DFT code, r²SCAN DFPT permittivity and Born charges with their ground state (16 atoms, 96 k-points, further k-points of its own for the field's response): 2.9 min on 16 vCPUs (AMD EPYC).", "Our DFT code, RPA@r²SCAN dielectric matrix at one q-point with its ground state (16 atoms, 2 k-points, 2,043 empty bands, 150 eV screening cutoff): 53 s on 16 vCPUs (AMD EPYC).", "Our DFT code, DD-RSH-CAM single point (16 atoms, 36 k-points): 4.4 min on 32 vCPUs (Intel Xeon).", "Our DFT code, DD-RSH-CAM's screened stand-in single point with band energies (16 atoms, 36 k-points, bands at 1 k-point): 3.9 min on 32 vCPUs (Intel Xeon).", "Our DFT code, r²SCAN single point, 2 runs (16 atoms): 10 s (24 k-points) and 51 s (96 k-points) on 4 vCPUs.", "Our DFT code, r²SCAN single point with band energies, 2 runs (16 atoms): 12 s (54 k-points, bands at 4 k-points) and 19 s (48 k-points, bands at 74 k-points) on 16 vCPUs (Intel Xeon).", "Our DFT code, r²SCAN single point with band energies (16 atoms, 48 k-points, bands at 4 k-points): 52 s on 4 vCPUs (Intel Xeon Platinum 8488C).", "Our DFT code, HSE06 single point with band energies (16 atoms, 36 k-points, bands at 1 k-point): 3.7 min on 32 vCPUs (Intel Xeon).", "Our DFT code, HSE06 single point (16 atoms, 36 k-points): 1.9 min on 32 vCPUs (Intel Xeon).", "Our DFT code, r²SCAN DFPT permittivity and Born charges with their ground state (16 atoms, 3×3×3 k-mesh): 8.8 min on 16 vCPUs (AMD EPYC).", "Our DFT code, r²SCAN DFPT Γ-point phonons with their ground state (16 atoms, 3×3×3 k-mesh): 1.7 h on 16 vCPUs (AMD EPYC).", "pydefect, finite-size charge corrections, 27 runs: 2 to 5 s each on 4 vCPUs, summing to 62 s.", "Its runs, timed or not, include those on the perfect crystal, and the semilocal search for the defect's structures."]}}